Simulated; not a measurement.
{"formula": "HfZr3N", "space_group": "Pm-3m", "property": "relaxed structure and formation energy", "method": {"name": "r²SCAN", "program": "dft", "known_error": "On compounds other than oxides and halides in our tests, it missed measured formation enthalpies by 0.06 eV per atom and volumes by 1.6% on average. Its competing phases and elements may have used one too. Put on one zero, their energies agreed within 0.13 meV per atom in nine of ten, but about one magnetic run in fifty ended in another state."}, "notes": ["A learned potential took the relaxation's first steps, and DFT finished it. No distortion of lower symmetry was looked for, except any that an order of spins or orbitals brings, so the crystal may be unstable against one.", "The values with spin–orbit coupling rest on a further run, with no atom moved. All the others leave it out.", "The hull is built from a list of measured and predicted phases of these elements, in the same method. Most of those were relaxed by a learned potential and then loosely by DFT, which in a few left the potential's cell as it was.", "In our tests the cohesive energies of 22 transition metals missed by 0.4 eV per atom on average, and a compound carries its elements' errors in proportion.", "The states at the Fermi level are averaged over about 0.1 eV.", "The formation energy is relative to hcp Hf, ω-Zr (lower in r²SCAN than its usual form) and N₂ molecules."], "values": {"formation_energy_eV_per_atom": -0.779, "energy_above_hull_meV_per_atom": 62, "cohesive_energy_eV_per_atom": 6.42, "band_gap_eV": 0.0, "states_at_fermi_level_per_eV_per_atom": 0.87, "unenhanced_sommerfeld_coefficient_mJ_per_K2_per_mol_of_atoms": 2.06, "density_g_per_cm3": 8.23, "volume_Å3_per_atom": 18.82, "magnetic_order": "none", "formation_energy_with_spin_orbit_eV_per_atom": -0.781, "band_gap_with_spin_orbit_eV": 0.0, "states_at_fermi_level_with_spin_orbit_per_eV_per_atom": 0.87, "dimensions_of_bonding": 3, "is_polar": false, "nearest_neighbours_Å": {"Zr–N": 2.27, "Hf–Zr": 3.22}, "neighbours": {"Hf": "12 Zr at 3.22 Å [cuboctahedron]", "Zr": "2 N at 2.27 Å (180° apart), 4 Hf at 3.22 Å and 8 Zr at 3.22 Å", "N": "6 Zr at 2.27 Å [NZr₆ octahedron]"}, "lowest_mixture_of_other_formulas": [{"formula": "Zr2N", "space_group": "P4_2/mnm", "share_of_atoms": 0.525, "formation_energy_eV_per_atom": -1.38, "structure_is_from": "the Materials Project"}, {"formula": "HfZr2", "space_group": "P6/mmm", "share_of_atoms": 0.375, "formation_energy_eV_per_atom": -0.03, "structure_is_from": "OQMD"}, {"formula": "Hf3N", "space_group": "P6_322", "share_of_atoms": 0.1, "formation_energy_eV_per_atom": -1.051, "structure_is_from": "Alexandria"}], "energy_above_that_mixture_meV_per_atom": 62}, "structure": {"cell": {"a": 4.549}, "sites": [["Hf", "1a", 0, 0, 0], ["Zr", "3c", 0, 0.5, 0.5], ["N", "1b", 0.5, 0.5, 0.5]], "relaxed_in": "r²SCAN", "before_relaxation": {"source": "a calculated one from the Alexandria database", "space_group": "Pm-3m", "cell": {"a": 4.565}, "sites": [["Hf", "1a", 0, 0, 0], ["Zr", "3c", 0, 0.5, 0.5], ["N", "1b", 0.5, 0.5, 0.5]]}}, "notes_on_the_results": {"notes": ["Another structure of this formula, one from Alexandria in space group Pmn2_1, lies 45 meV per atom below the crystal. That structure has a formation energy of −0.825 eV per atom and 19.2 Å³ per atom, and is listed with 10 atoms in its primitive cell. On its own mesh of k-points, that structure's gap is zero in r²SCAN.", "No lower state came from starting with parallel or opposed spins. The first, coarse run had moments, which died in the relaxation."]}, "run_times": {"relaxation_and_ground_state": ["The learned potential PET-MAD, first guess at the structure, which DFT may not use (5 atoms): 12 s on 4 vCPUs (AMD EPYC).", "r²SCAN single point, 10 runs: from 6 s (5 atoms, 432 k-points, light settings) to 20 s (10 atoms, 250 k-points, spin-polarised, light settings) on 4 vCPUs (AMD EPYC), summing to 1.8 min.", "r²SCAN relaxation, 2 runs (5 atoms, 500 k-points, spin-polarised, 4 steps): 13 s each on 4 vCPUs (AMD EPYC).", "r²SCAN single point with band energies (5 atoms, 500 k-points, bands at 91 k-points): 10 s on 4 vCPUs (AMD EPYC).", "r²SCAN single point with density of states (5 atoms, 256 k-points, 2,048-point k-mesh for the density of states): 8 s on 4 vCPUs (AMD EPYC).", "r²SCAN+SOC single point with density of states (5 atoms, 256 k-points, 2,048-point k-mesh for the density of states): 8 s on 16 vCPUs (AMD EPYC).", "Together these used 13 vCPU-minutes."]}}